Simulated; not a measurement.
{"formula": "Ni6IrZn2", "space_group": "C2/m", "property": "electric field gradients and quadrupole couplings", "method": {"name": "r²SCAN", "program": "our DFT code", "known_error": "These runs use our DFT code's usual PAW data, as the ground state did."}, "notes": ["The gradients are for atoms at rest. Vzz is the tensor's principal value of largest size. A coupling is the size of eQVzz/h, for the isotope's tabulated quadrupole moment Q (Stone, IAEA, INDC(NDS)-0833, 2021). A site's number counts its element's sites in the structure's order.", "Spin–orbit coupling is left out, which can move the gradients at and beside Ir. In our tests it moved some heavy elements' by next to nothing, and Bi's in Bi₂Se₃ by over half.", "The gradients are those of the magnetic state, whose order, uneven filling of the orbitals or slight distortion can give a site a gradient or an asymmetry that the structure's symmetry forbids. Where it makes a site's atoms differ, the largest is given. An NQR line leaves out the hyperfine field of that order, which would split it."], "caution": "Some of these results are doubtful; see the notes after them.", "values": {"sites": {"Ni1": {"Vzz_1e21_V_per_m2": 1.39, "asymmetry": 0.71, "isotope": "61Ni", "quadrupole_coupling_size_MHz": 5.46, "highest_NQR_line_MHz": 2.96}, "Ni2": {"Vzz_1e21_V_per_m2": 2.29, "asymmetry": 0.63, "isotope": "61Ni", "quadrupole_coupling_size_MHz": 8.96, "highest_NQR_line_MHz": 4.77}, "Ni3": {"Vzz_1e21_V_per_m2": -1.41, "asymmetry": 0.55, "isotope": "61Ni", "quadrupole_coupling_size_MHz": 5.51, "highest_NQR_line_MHz": 2.89}, "Ir": {"Vzz_1e21_V_per_m2": 4.77, "asymmetry": 0.21, "Vzz_axis": "at 12° to its shortest bond (to Ni)", "isotope": "191Ir", "quadrupole_coupling_size_MHz": 94.2, "highest_NQR_line_MHz": 47.4}, "Zn": {"Vzz_1e21_V_per_m2": 3.72, "asymmetry": 0.83, "isotope": "67Zn", "quadrupole_coupling_size_MHz": 11.0, "highest_NQR_line_MHz": 2.98}}}, "structure": {"cell": {"a": 8.283, "b": 2.551, "c": 9.967, "beta": 95.12}, "sites": [["Ni", "4i", 0.1393, 0, 0.4309], ["Ni", "4i", 0.2852, 0, 0.1101], ["Ni", "4i", 0.4314, 0, 0.782], ["Ir", "2a", 0, 0, 0], ["Zn", "4i", 0.1451, 0, 0.6741]], "relaxed_in": "r²SCAN", "starting_structure": "a calculated one from the Alexandria database"}, "ground_state": {"method": "r²SCAN", "program": "our DFT code", "energy_above_hull_meV_per_atom": 87, "magnetic_order": "antiferromagnetic", "kind_of_order_is_decided_in_this_method": false}, "notes_on_the_results": {"notes": ["By Löwdin's projections in our DFT code, Ir's d orbitals hold 8.01 electrons, and dxy + dx²−y² − (dxz + dyz)/2 − dz² is −0.04, with z along the axis of Vzz. These counts move charge from anions to cations, so they compare only between sites with like neighbours, and to about 0.03 electron. A positive imbalance makes Vzz more positive, but uneven p orbitals, which aren't counted, often outweigh it.", "The gradient at Ir is less sure than the known error says.", "The gradient at Ni1, Ni2 and Ni3 is less sure than the known error says. In our repeats of gradients over 0.3 × 10²¹ V/m² that passed our other checks, our DFT code's and VASP's sizes differed by over a quarter at 17 of 48 sites of Ni, against 4% of the sites of most other elements.", "At Ni1, Ni2, Ni3 and Zn, a coarser mesh of k-points may change the gradient by up to a quarter, or by 0.04 × 10²¹ V/m² where it is small.", "Where the asymmetry is near 1, Vzz's sign and axis say little.", "The remaining notes are on the crystal's structure and ground state.", "The magnetic order is undecided, since the lowest states are too close to rank with confidence. DFT often gives a metal weak moments that the real one lacks, so this one's may not be real."]}, "run_times": {"this_property": ["Our DFT code, r²SCAN single point with electric field gradients (9 atoms, 4,050 k-points, spin-polarised): 12 min on 16 vCPUs (Intel Xeon).", "Our DFT code, r²SCAN single point with electric field gradients on a coarser k-mesh as a check (9 atoms, 1,800 k-points, spin-polarised): 6.2 min on 16 vCPUs (Intel Xeon).", "Our DFT code, r²SCAN single point (9 atoms, 900 k-points, spin-polarised): 2.6 min on 16 vCPUs (AMD EPYC).", "Together these used 5.6 vCPU-hours."]}}